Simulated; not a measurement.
{"formula": "Sc3Mg2Rh", "space_group": "Cmmm", "property": "Bader charges", "method": {"name": "r²SCAN, with Bader's analysis of the density", "program": "our DFT code", "known_error": "In our tests on over 100 crystals, our DFT code's and VASP's mean charges of an element differed by 0.01 e in the median, and by about 0.3 e at most, in perchlorates, where our DFT code's match a calculation with all the electrons."}, "notes": ["Sites are numbered by element in the order of the structure's list, and are given only where an element's atoms differ by 0.05 e or more.", "A Bader charge is not an oxidation state: in a salt it's usually smaller, and in an alloy it also counts how the atoms share the space.", "Our own script averages the atoms' charges, and gives any maximum of the density on a bond between two like atoms of a non-metal or metalloid to those atoms.", "Electrons between the atoms, as in an electride, count as an atom's unless the density has a maximum there."], "structure": {"cell": {"a": 4.749, "b": 14.179, "c": 7.394}, "sites": [["Sc", "4k", 0, 0, 0.2756], ["Sc", "8n", 0, 0.3245, 0.2873], ["Mg", "2b", 0.5, 0, 0], ["Mg", "2c", 0.5, 0, 0.5], ["Mg", "4i", 0, 0.1658, 0], ["Rh", "4j", 0, 0.1594, 0.5]], "relaxed_in": "r²SCAN", "starting_structure": "a calculated one from the Alexandria database"}, "values": {"mean_charges_e": {"Sc": 1.23, "Mg": -0.14, "Rh": -3.41}, "charges_of_unlike_sites_e": {"Sc1": 1.19, "Sc2": 1.25, "Mg1": 0.33, "Mg2": -0.2, "Mg3": -0.36}, "mean_basin_volumes_Å3": {"Sc": 14.5, "Mg": 21.4, "Rh": 38.3}}, "ground_state": {"method": "r²SCAN", "program": "our DFT code", "energy_above_hull_meV_per_atom": 11, "magnetic_order": "none"}, "run_times": {"this_property": ["Our DFT code, r²SCAN single point with Bader charges (12 atoms, 384 k-points): 22 s on 16 vCPUs (AMD EPYC)."]}}